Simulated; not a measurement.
{"material": "amorphous La₀.₈Sc₀.₂O₁.₅ on monolayer MoS₂", "family": "amorphous insulators on monolayer channels", "design": {"channel": "MoS2", "host": "La", "guest": "Sc", "share": 0.2, "nitrogen": 0}, "what": "one periodic stack of amorphous La₀.₈Sc₀.₂O₁.₅ and monolayer MoS₂, with two interfaces", "formula": "La32Mo12Sc8H8O64S24", "method": "A stack is periodic, with one perfect trigonal prismatic sheet of 12 formula units between the two faces of a film of the insulator. The film was melted and quenched alone by the learned potential PET-MAD, with every mass set to 25 u, and four hydrogens on each face, which extra anions balance (two H₂O in an oxide). Restraints kept it within 21 Å, the anions apart, and each hydrogen on an anion near its face. That potential, with D3's dispersion, laid the sheet on the film and set the stack's height. Then r²SCAN+rVV10 relaxed its atoms for up to about eight steps at Γ, and r²SCAN at one other k-point lined up the sheet and the film's middle by the potentials at their atoms. The insulator's edges are medians over 6 cells of the glass alone, which PET-MAD quenched and r²SCAN relaxed. They are from PBE0 with 1/ε∞ of exact exchange, in one snapshot of PET-MAD's zero-point and 300 K vibrations. The sheet is cut from the 2H crystal, as r²SCAN+rVV10 relaxes that. Its edges are the free sheet's in HSE06, each moved as spin–orbit coupling moves r²SCAN's. The code is our DFT code, but for the crystal, the spin–orbit shifts and the glass's ε∞, which are VASP's.", "check_against_measurements": {"summary": "This method failed its check, against 20 barriers for holes by photoemission on MoS₂ and WS₂ of one or more layers. A change of insulator was 1.31 eV off (root mean square), where 0.5 was allowed and predicting no change gives 1.28. The values were 1.0 eV off, and the worst, one each of TiO₂ and ZnO, 2.5 eV. Three changes of channel on silica were 0.95 eV off, against 0.57. Six conduction edges by internal photoemission were from 0.4 eV too low to 1.4 eV too high. These figures are from before hydrogen was tethered to the anions in the melt. The channel's gap, which the barrier for electrons subtracts, is unchecked, as are the density, the permittivity and the bonds.", "properties": {}}, "caveats": ["The barriers rest on the dipoles of the film's faces, which the potential and the assumed amount of hydrogen set, and the standard errors leave that out. The potential feels no long-range field, and nothing keeps a film unpolarised. So a stack's barriers are for the film's middle, between faces whose own can differ by 2 eV. An insulator that is grown on a sheet may meet it quite differently, and its screening of the sheet's gap isn't included.", "A stack has a gap if r²SCAN gives it over 0.3 eV at its one k-point. The others are averaged in, and the mean is unsound if they are the majority.", "By our own rule, a cell is partly crystallised if its cations' strongest Bragg peak is over half a perfect crystal's. Glassy ones have 0.15 to 0.4 of it, and some lie between.", "The hybrid's gaps of these glasses can miss those of real films by about 2 eV either way. Silica's is 9.9 eV against a measured 8.9 (Afanas'ev and Stesmans, 2000).", "The quick quench leaves defects in some films, such as molecules of water, or silicon with under four anions."], "this_stack": {"electron_barrier_ev": 3.582, "hole_barrier_ev": -0.344, "r2scan_gap_at_one_k_point_ev": 0.615}, "mean_of_all_stacks": {"electron_barrier_ev": 3.79, "hole_barrier_ev": -0.552, "percent_with_a_gap": 93.333}, "partly_crystallised": false, "strongest_bragg_peak_of_the_cations": 0.358, "closest_pair_across_without_hydrogen": {"atoms": "S–O", "angstrom": 2.88}, "hydrogens_on_no_anion": 0, "oxygens_with_two_or_more_hydrogens": 0, "quench_ps": 15.3, "structure_from_learned_potential": {"lattice_angstrom": [[11.0, 0.0, 0.0], [-5.5, 9.526, 0.0], [0.0, 0.0, 24.511]], "sites_fractional": [["Mo", 0.1692, 0.668, 0.0497], ["S", 0.8369, 0.335, 0.987], ["S", 0.8356, 0.3332, 0.1138], ["Mo", 0.3353, 0.0005, 0.0483], ["S", 0.0031, 0.6662, 0.9865], ["S", 0.0045, 0.6697, 0.1135], ["Mo", 0.1672, 0.1655, 0.049], ["S", 0.8357, 0.835, 0.9862], ["S", 0.8369, 0.8353, 0.1127], ["Mo", 0.3356, 0.5016, 0.0499], ["S", 0.0015, 0.1682, 0.9858], ["S", 0.0024, 0.167, 0.1129], ["Mo", 0.5024, 0.8349, 0.0492], ["S", 0.1695, 0.5015, 0.9863], ["S", 0.1696, 0.5034, 0.113], ["Mo", 0.5032, 0.3344, 0.0501], ["S", 0.1684, 0.0003, 0.9845], ["S", 0.169, 0.9997, 0.1115], ["Mo", 0.6692, 0.6679, 0.0503], ["S", 0.3345, 0.3336, 0.9871], ["S", 0.3343, 0.3329, 0.1127], ["Mo", 0.8347, 0.0018, 0.0493], ["S", 0.5026, 0.6673, 0.9862], ["S", 0.5023, 0.6695, 0.1132], ["Mo", 0.6693, 0.1673, 0.0496], ["S", 0.3345, 0.8324, 0.9857], ["S", 0.3354, 0.8353, 0.1125], ["Mo", 0.838, 0.501, 0.0508], ["S", 0.5035, 0.1698, 0.9861], ["S", 0.5012, 0.1662, 0.1121], ["Mo", 0.0031, 0.8337, 0.0489], ["S", 0.6732, 0.5024, 0.988], ["S", 0.6699, 0.5013, 0.1137], ["Mo", 0.0027, 0.3344, 0.05], ["S", 0.6684, 0.0017, 0.9856], ["S", 0.6679, 0.0008, 0.1129], ["Sc", 0.8708, 0.7381, 0.7136], ["O", 0.4903, 0.0819, 0.6081], ["O", 0.0722, 0.8553, 0.3166], ["La", 0.1657, 0.8164, 0.8489], ["La", 0.059, 0.1961, 0.5209], ["O", 0.6755, 0.646, 0.5139], ["La", 0.6661, 0.6727, 0.6082], ["O", 0.397, 0.189, 0.6835], ["La", 0.9086, 0.5223, 0.6276], ["La", 0.7362, 0.4749, 0.4663], ["O", 0.4454, 0.435, 0.6237], ["La", 0.3939, 0.2204, 0.58], ["La", 0.0176, 0.8212, 0.5299], ["O", 0.7995, 0.8309, 0.3211], ["O", 0.1829, 0.0348, 0.2291], ["O", 0.6406, 0.2123, 0.4304], ["O", 0.9346, 0.7189, 0.4348], ["La", 0.0009, 0.6426, 0.3574], ["O", 0.1349, 0.3463, 0.7126], ["O", 0.5194, 0.5249, 0.2372], ["La", 0.6652, 0.9512, 0.3085], ["O", 0.6081, 0.2894, 0.7575], ["O", 0.7513, 0.9873, 0.4095], ["La", 0.3495, 0.6233, 0.2447], ["O", 0.1062, 0.3712, 0.8291], ["La", 0.6161, 0.5934, 0.3326], ["O", 0.8411, 0.098, 0.7414], ["O", 0.4631, 0.9548, 0.7113], ["O", 0.9615, 0.9693, 0.4847], ["O", 0.9414, 0.4299, 0.714], ["O", 0.2374, 0.8255, 0.5215], ["O", 0.5097, 0.4577, 0.8797], ["Sc", 0.5646, 0.1545, 0.6864], ["O", 0.1561, 0.3591, 0.2328], ["O", 0.2541, 0.486, 0.4217], ["O", 0.4133, 0.61, 0.7389], ["O", 0.6322, 0.3234, 0.5432], ["La", 0.1153, 0.5739, 0.4817], ["La", 0.4566, 0.2165, 0.8341], ["O", 0.5575, 0.9783, 0.5249], ["O", 0.1876, 0.4502, 0.5386], ["O", 0.4939, 0.7141, 0.3236], ["Sc", 0.9736, 0.9977, 0.6332], ["La", 0.7037, 0.8909, 0.4971], ["O", 0.4333, 0.8521, 0.2425], ["O", 0.8353, 0.1786, 0.5094], ["La", 0.6256, 0.253, 0.3379], ["Sc", 0.002, 0.9616, 0.2678], ["La", 0.0637, 0.3323, 0.3296], ["O", 0.7334, 0.6046, 0.7786], ["O", 0.9326, 0.6583, 0.8598], ["Sc", 0.6787, 0.1751, 0.5597], ["O", 0.0265, 0.976, 0.7121], ["O", 0.6014, 0.7565, 0.8332], ["O", 0.4612, 0.6826, 0.5805], ["O", 0.9506, 0.7698, 0.6315], ["Sc", 0.9163, 0.2424, 0.6854], ["O", 0.0146, 0.2032, 0.6215], ["La", 0.4313, 0.9532, 0.4435], ["La", 0.314, 0.95, 0.2829], ["O", 0.47, 0.7534, 0.4481], ["O", 0.0814, 0.125, 0.3176], ["Sc", 0.3361, 0.6573, 0.3782], ["O", 0.4075, 0.999, 0.8713], ["La", 0.2229, 0.9524, 0.7085], ["La", 0.6174, 0.8673, 0.7505], ["O", 0.0337, 0.2097, 0.4184], ["O", 0.8447, 0.9983, 0.2344], ["O", 0.1416, 0.0464, 0.5858], ["La", 0.3723, 0.552, 0.8339], ["La", 0.3013, 0.2832, 0.3985], ["O", 0.6986, 0.3384, 0.8664], ["O", 0.2307, 0.0272, 0.7966], ["O", 0.8161, 0.2085, 0.3349], ["O", 0.8106, 0.9096, 0.5829], ["La", 0.2508, 0.4613, 0.6267], ["O", 0.7275, 0.7929, 0.6942], ["Sc", 0.8291, 0.205, 0.426], ["O", 0.3083, 0.2794, 0.4988], ["O", 0.0524, 0.7264, 0.7474], ["La", 0.1027, 0.18, 0.774], ["O", 0.331, 0.4163, 0.3207], ["La", 0.9533, 0.9553, 0.3926], ["O", 0.2265, 0.7445, 0.4079], ["La", 0.4271, 0.5406, 0.4928], ["O", 0.5103, 0.1865, 0.2456], ["O", 0.1856, 0.6383, 0.6426], ["O", 0.7597, 0.496, 0.3393], ["O", 0.3467, 0.3355, 0.7911], ["O", 0.935, 0.4322, 0.4234], ["La", 0.1782, 0.5863, 0.7373], ["La", 0.7361, 0.6707, 0.8687], ["La", 0.3827, 0.8388, 0.5924], ["O", 0.4869, 0.9873, 0.35], ["O", 0.9318, 0.5694, 0.5353], ["O", 0.5327, 0.4677, 0.4174], ["La", 0.5117, 0.436, 0.7184], ["O", 0.7384, 0.5397, 0.6731], ["La", 0.3215, 0.2651, 0.2522], ["O", 0.7572, 0.2419, 0.6391], ["O", 0.1828, 0.5861, 0.313], ["O", 0.3778, 0.1797, 0.3354], ["La", 0.8366, 0.4661, 0.7909], ["O", 0.2553, 0.6837, 0.823], ["H", 0.093, 0.3222, 0.2023], ["H", 0.8549, 0.0469, 0.2007], ["H", 0.5828, 0.5494, 0.2068], ["H", 0.5478, 0.1793, 0.2111], ["H", 0.469, 0.9881, 0.8961], ["H", 0.4982, 0.4372, 0.9183], ["H", 0.7337, 0.3499, 0.9031], ["H", 0.0622, 0.3701, 0.8632]]}, "structure_after_r2scan": {"lattice_angstrom": [[11.0, 0.0, 0.0], [-5.5, 9.526, 0.0], [0.0, 0.0, 24.511]], "sites_fractional": [["Mo", 0.234, 0.6788, 0.0479], ["S", 0.9005, 0.3451, 0.9838], ["S", 0.8986, 0.3434, 0.1113], ["Mo", 0.3983, 0.0093, 0.0468], ["S", 0.0673, 0.6781, 0.984], ["S", 0.0667, 0.6771, 0.1121], ["Mo", 0.2302, 0.1741, 0.0487], ["S", 0.8998, 0.845, 0.9851], ["S", 0.8994, 0.8441, 0.1121], ["Mo", 0.3988, 0.5095, 0.0484], ["S", 0.065, 0.1759, 0.9844], ["S", 0.0642, 0.1758, 0.1124], ["Mo", 0.5648, 0.8445, 0.0477], ["S", 0.2334, 0.5107, 0.9842], ["S", 0.2327, 0.5114, 0.1114], ["Mo", 0.5654, 0.3435, 0.0482], ["S", 0.2307, 0.0094, 0.9838], ["S", 0.233, 0.0084, 0.1122], ["Mo", 0.7322, 0.677, 0.0484], ["S", 0.3957, 0.3402, 0.9854], ["S", 0.3978, 0.3415, 0.1122], ["Mo", 0.8982, 0.0108, 0.0484], ["S", 0.5646, 0.6769, 0.9848], ["S", 0.5652, 0.6781, 0.1121], ["Mo", 0.7323, 0.1777, 0.0469], ["S", 0.3991, 0.8431, 0.9833], ["S", 0.3996, 0.8454, 0.1116], ["Mo", 0.8999, 0.5112, 0.0477], ["S", 0.5646, 0.1775, 0.9838], ["S", 0.5655, 0.1759, 0.111], ["Mo", 0.0664, 0.8435, 0.0483], ["S", 0.7328, 0.5109, 0.9845], ["S", 0.7327, 0.5103, 0.112], ["Mo", 0.0657, 0.3431, 0.0478], ["S", 0.7322, 0.0102, 0.9835], ["S", 0.7307, 0.0119, 0.111], ["Sc", 0.8642, 0.7533, 0.7128], ["O", 0.4689, 0.079, 0.6132], ["O", 0.033, 0.8347, 0.315], ["La", 0.1532, 0.8229, 0.8404], ["La", 0.028, 0.1879, 0.521], ["O", 0.6458, 0.6431, 0.511], ["La", 0.6512, 0.6718, 0.6041], ["O", 0.3858, 0.2018, 0.6857], ["La", 0.8892, 0.5216, 0.6289], ["La", 0.7082, 0.4748, 0.4685], ["O", 0.4326, 0.4481, 0.6244], ["La", 0.3791, 0.2282, 0.5841], ["La", 0.0094, 0.8351, 0.5381], ["O", 0.7665, 0.8092, 0.3202], ["O", 0.1354, 0.0107, 0.2251], ["O", 0.605, 0.194, 0.4303], ["O", 0.8759, 0.6969, 0.4246], ["La", 0.956, 0.6166, 0.3523], ["O", 0.1234, 0.3583, 0.7153], ["O", 0.4782, 0.4939, 0.2372], ["La", 0.6526, 0.9423, 0.3173], ["O", 0.5996, 0.3059, 0.758], ["O", 0.738, 0.977, 0.4119], ["La", 0.3155, 0.6023, 0.2441], ["O", 0.1236, 0.3401, 0.8515], ["La", 0.579, 0.5735, 0.3339], ["O", 0.835, 0.1046, 0.7454], ["O", 0.4575, 0.9648, 0.7176], ["O", 0.0311, 0.0005, 0.4766], ["O", 0.9258, 0.4395, 0.7213], ["O", 0.2189, 0.8262, 0.5214], ["O", 0.54, 0.4866, 0.8768], ["Sc", 0.5515, 0.1615, 0.6896], ["O", 0.1263, 0.3477, 0.2317], ["O", 0.2293, 0.4937, 0.419], ["O", 0.4118, 0.6239, 0.7419], ["O", 0.6167, 0.3261, 0.5487], ["La", 0.0864, 0.5736, 0.4804], ["La", 0.448, 0.216, 0.8314], ["O", 0.53, 0.9815, 0.5256], ["O", 0.1562, 0.4488, 0.5376], ["O", 0.4617, 0.7019, 0.3192], ["Sc", 0.9441, 0.0013, 0.6383], ["La", 0.6669, 0.888, 0.4978], ["O", 0.3596, 0.818, 0.228], ["O", 0.8047, 0.1703, 0.5111], ["La", 0.5872, 0.2325, 0.338], ["Sc", 0.9598, 0.9387, 0.2673], ["La", 0.0421, 0.3266, 0.3351], ["O", 0.7322, 0.6476, 0.7791], ["O", 0.9221, 0.6809, 0.865], ["Sc", 0.6559, 0.1734, 0.5637], ["O", 0.0111, 0.9797, 0.7156], ["O", 0.5855, 0.7825, 0.836], ["O", 0.4613, 0.7011, 0.5748], ["O", 0.9529, 0.7698, 0.6362], ["Sc", 0.9049, 0.2529, 0.6922], ["O", 0.992, 0.2037, 0.625], ["La", 0.3948, 0.9513, 0.4439], ["La", 0.2717, 0.9199, 0.2845], ["O", 0.4422, 0.7601, 0.4458], ["O", 0.042, 0.1053, 0.3163], ["Sc", 0.3098, 0.668, 0.3761], ["O", 0.3893, 0.9955, 0.8757], ["La", 0.203, 0.9635, 0.6956], ["La", 0.6093, 0.875, 0.748], ["O", 0.0057, 0.2179, 0.4218], ["O", 0.8043, 0.9763, 0.2329], ["O", 0.1377, 0.0427, 0.6051], ["La", 0.364, 0.5547, 0.8357], ["La", 0.2684, 0.262, 0.4057], ["O", 0.6944, 0.3217, 0.8664], ["O", 0.2204, 0.0425, 0.7962], ["O", 0.7864, 0.1983, 0.3386], ["O", 0.837, 0.9178, 0.5684], ["La", 0.2219, 0.4479, 0.6246], ["O", 0.7402, 0.8304, 0.6805], ["Sc", 0.8014, 0.2024, 0.4274], ["O", 0.2867, 0.289, 0.5072], ["O", 0.0466, 0.7388, 0.7493], ["La", 0.103, 0.1847, 0.7772], ["O", 0.2947, 0.3901, 0.3251], ["La", 0.9316, 0.9286, 0.3935], ["O", 0.1871, 0.742, 0.4059], ["La", 0.3966, 0.5404, 0.4908], ["O", 0.4603, 0.1584, 0.2461], ["O", 0.1668, 0.6318, 0.6404], ["O", 0.7188, 0.4725, 0.3267], ["O", 0.3467, 0.3475, 0.7939], ["O", 0.8979, 0.4268, 0.4236], ["La", 0.1704, 0.5993, 0.7353], ["La", 0.7391, 0.7197, 0.8677], ["La", 0.3617, 0.8367, 0.5918], ["O", 0.4526, 0.9566, 0.3485], ["O", 0.9093, 0.5801, 0.5368], ["O", 0.4996, 0.4478, 0.4182], ["La", 0.4987, 0.4485, 0.7186], ["O", 0.7254, 0.553, 0.6756], ["La", 0.2767, 0.2368, 0.258], ["O", 0.7413, 0.2437, 0.6436], ["O", 0.155, 0.5817, 0.3119], ["O", 0.3338, 0.1461, 0.3439], ["La", 0.8195, 0.4863, 0.7937], ["O", 0.2181, 0.6568, 0.8268], ["H", 0.0534, 0.3046, 0.2047], ["H", 0.828, 0.0496, 0.2066], ["H", 0.5481, 0.5136, 0.2096], ["H", 0.4948, 0.1505, 0.2109], ["H", 0.4558, 0.9647, 0.883], ["H", 0.5578, 0.4551, 0.9111], ["H", 0.743, 0.3018, 0.8946], ["H", 0.0565, 0.3594, 0.8687]]}, "definitions": "The barrier for holes is the channel's valence edge less the insulator's, and that for electrons is the insulator's conduction edge less the channel's. By our own rule, the glass's valence edge passes over one filled level for every 20 anions, which in oxides usually puts it 0.2 to 0.7 eV under the highest, and with nitrogen can put it further. Its conduction edge passes over up to as many empty levels that are spread over fewer than ten atoms.", "run_times": ["r²SCAN and HSE06 on the channel in our DFT code, 2 runs (3 to 12 atoms): 8 to 30 s each on 16 vCPUs (AMD EPYC, Intel Xeon).", "melt, quench and vibrations of the glass with PET-MAD, 6 runs (100 atoms): 1,864 to 2,225 s each on 4 vCPUs (AMD EPYC).", "r²SCAN relaxation of the glass in our DFT code, 6 runs (100 atoms): 293 to 573 s each on 16 vCPUs (AMD EPYC, Intel Xeon).", "levels of the glass in our DFT code, once with HSE06 and twice with dielectric-dependent PBE0, 6 runs (100 atoms): 297 to 589 s each on 16 vCPUs (AMD EPYC, Intel Xeon).", "melt and quench of the film with PET-MAD, 16 runs (112 atoms): 805 to 1,923 s each on 4 vCPUs (AMD EPYC, Intel Xeon).", "relaxation of the sheet on the film with PET-MAD and D3, 16 runs (148 atoms): 328 to 541 s each on 4 vCPUs (AMD EPYC).", "r²SCAN+rVV10 relaxation of the stack in our DFT code, 15 runs (148 atoms): 87 to 281 s each on 16 vCPUs (AMD EPYC, Intel Xeon).", "r²SCAN+rVV10 relaxation of the stack in our DFT code, with no result as it stopped with an error, 2 runs: 368 to 501 s each on 16 vCPUs (AMD EPYC, Intel Xeon)."]}